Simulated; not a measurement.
{"formula": "CuMgScSe3", "space_group": "Cmcm", "property": "relaxed structure and formation energy", "method": {"name": "r²SCAN", "program": "dft", "known_error": "On compounds other than oxides and halides in our tests, it missed measured formation enthalpies by 0.06 eV per atom and volumes by 1.6% on average. Its competing phases and elements may have used any of our builds. Put on one zero, their energies agreed within 0.13 meV per atom in nine of ten, but about one magnetic run in fifty ended in another state."}, "notes": ["A learned potential took the relaxation's first steps, and DFT finished it. No distortion of lower symmetry was looked for, except any that an order of spins or orbitals brings, so the crystal may be unstable against one.", "The hull is built from a list of measured and predicted phases of these elements, in the same method. Most of those were relaxed by a learned potential and then loosely by DFT, which in a few left the potential's cell as it was.", "In our tests the cohesive energies of 22 transition metals missed by 0.4 eV per atom on average, and a compound carries its elements' errors in proportion.", "A label such as Se1 counts that element's sites, in the structure's order.", "Our list of phases has no other structure of this formula, so none was compared.", "r²SCAN puts Cu's and Ag's filled d levels too high, so such a compound's gap is typically 0.6 to 1.1 eV too narrow, and can close."], "structure": {"cell": {"a": 3.745, "b": 12.621, "c": 10.273}, "sites": [["Cu", "4c", 0, 0.48, 0.25], ["Mg", "4c", 0, 0.7694, 0.25], ["Sc", "4a", 0, 0, 0], ["Se", "4c", 0, 0.103, 0.25], ["Se", "8f", 0, 0.3584, 0.0719]], "relaxed_in": "r²SCAN", "before_relaxation": {"source": "a calculated one from the Open Quantum Materials Database", "space_group": "Cmcm", "cell": {"a": 3.753, "b": 12.648, "c": 10.23}, "sites": [["Cu", "4c", 0, 0.4779, 0.25], ["Mg", "4c", 0, 0.7706, 0.25], ["Sc", "4a", 0, 0, 0], ["Se", "4c", 0, 0.1028, 0.25], ["Se", "8f", 0, 0.3562, 0.0686]]}}, "values": {"formation_energy_eV_per_atom": -1.246, "energy_above_hull_meV_per_atom": 109, "cohesive_energy_eV_per_atom": 4.12, "band_gap_eV": 0.9, "gap_is_direct": false, "least_direct_gap_eV": 0.93, "density_g_per_cm3": 5.06, "volume_Å3_per_atom": 20.23, "magnetic_order": "none", "dimensions_of_bonding": 3, "is_polar": false, "nearest_neighbours_Å": {"Cu–Se": 2.39, "Sc–Se": 2.69, "Mg–Se": 2.81}, "neighbours": {"Cu": "4 Se (2 at 2.39 and 2 at 2.43 Å) and 4 Sc at 3.19 Å [CuSe₄ tetrahedron, angles 100 to 114°]", "Mg": "6 Se (2 at 2.81 and 4 at 2.85 Å) [MgSe₆ trigonal prism]", "Sc": "6 Se (4 at 2.69 and 2 at 2.88 Å) and 4 Cu at 3.19 Å [ScSe₆ octahedron, angles 87 to 93°]", "Se1": "2 Cu at 2.43 Å (101° apart), 2 Mg at 2.81 Å and 2 Sc at 2.88 Å", "Se2": "1 Cu at 2.39 Å, 2 Sc at 2.69 Å and 2 Mg at 2.85 Å"}, "shortest_distances_of_other_pairs_Å": {"Cu–Mg": 3.25, "Cu–Cu": 3.74, "Mg–Mg": 3.74, "Sc–Sc": 3.74, "Mg–Sc": 3.88}, "lowest_mixture_of_other_formulas": [{"formula": "MgSc2Se4", "space_group": "Fd-3m", "share_of_atoms": 0.583, "formation_energy_eV_per_atom": -1.834, "structure_is_from": "the Materials Project"}, {"formula": "Cu3Se2", "space_group": "P-42_1m", "share_of_atoms": 0.208, "formation_energy_eV_per_atom": -0.191, "structure_is_from": "the Materials Project"}, {"formula": "MgSe", "space_group": "P6_3mc", "share_of_atoms": 0.167, "formation_energy_eV_per_atom": -1.473, "structure_is_from": "the Materials Project"}, {"formula": "Cu", "share_of_atoms": 0.042}], "energy_above_that_mixture_meV_per_atom": 109}, "notes_on_the_results": {"notes": ["Through its 4 Se, Cu shares edges with 3 Mg and 4 Sc, and corners with 2 Cu (Cu–Se–Cu 101°) and 2 Mg. Through its 6 Se, Mg shares faces with 2 Mg, edges with 3 Cu and 2 Sc, and corners with 2 Cu and 8 Sc. Through its 6 Se, Sc shares edges with 4 Cu, 2 Mg and 2 Sc, and corners with 8 Mg and 2 Sc (Sc–Se–Sc 126°).", "The formation energy is relative to fcc Cu, hcp Mg, hcp Sc (ferromagnetic in r²SCAN, unlike the real metal; the moments lower that metal by about 40 meV per Sc atom) and trigonal Se.", "The MgSe in the mixture lies 11 meV per atom below a measured form, which is in space group Fm-3m (COD 9008673).", "No moments survive from a start with parallel spins.", "The band gap is indirect, from Γ to the zone-boundary point k = (0, 1, 0). The least direct gap lies at the zone-boundary point k = (0, 1, 0). Here k is in the reciprocal axes of the conventional cell."]}, "run_times": {"relaxation_and_ground_state": ["The learned potential PET-MAD, first guess at the structure, which DFT may not use (12 atoms): 12 s on 4 vCPUs (Intel Xeon).", "r²SCAN single point, 3 runs (12 atoms): from 16 s (48 k-points, spin-polarised) to 66 s (192 k-points) on 4 vCPUs, summing to 1.7 min.", "r²SCAN relaxation (12 atoms, 96 k-points, 5 steps): 9 s on 16 vCPUs (AMD EPYC).", "r²SCAN single point with band energies (12 atoms, 96 k-points, bands at 118 k-points): 11 s on 16 vCPUs (AMD EPYC).", "r²SCAN single point with band energies (12 atoms, 96 k-points, bands at 17 k-points): 19 s on 4 vCPUs (AMD EPYC).", "Together these used 14 vCPU-minutes."]}}